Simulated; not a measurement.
{"formula": "Ca4Cu2Ag5", "space_group": "P2/m", "property": "electric field gradients and quadrupole couplings", "method": {"name": "r²SCAN", "program": "dft", "known_error": "In our tests on 74 crystals, 83 quadrupole couplings of various elements lay typically 10% from the measured ones, and within 25% four times in five, though small ones can be far off."}, "notes": ["The gradients are for atoms at rest. Vzz is the tensor's principal value of largest size. A coupling is the size of eQVzz/h, for the isotope's tabulated quadrupole moment Q (Stone, IAEA, INDC(NDS)-0833, 2021). A site's number counts its element's sites in the structure's order."], "caution": "Some of these results are doubtful; see the notes after them.", "structure": {"cell": {"a": 7.098, "b": 4.193, "c": 8.365, "beta": 91.81}, "sites": [["Ca", "2m", 0.257, 0, 0.6011], ["Ca", "2m", 0.2812, 0, 0.1357], ["Cu", "2n", 0.4192, 0.5, 0.3744], ["Ag", "1b", 0, 0.5, 0], ["Ag", "2n", 0.0533, 0.5, 0.337], ["Ag", "2n", 0.3618, 0.5, 0.8682]], "relaxed_in": "r²SCAN", "starting_structure": "a calculated one from the Alexandria database"}, "values": {"sites": {"Ca1": {"Vzz_1e21_V_per_m2": -1.19, "asymmetry": 0.85, "isotope": "43Ca", "quadrupole_coupling_size_MHz": 1.17, "highest_NQR_line_MHz": 0.232}, "Ca2": {"Vzz_1e21_V_per_m2": -1.67, "asymmetry": 0.34, "isotope": "43Ca", "quadrupole_coupling_size_MHz": 1.64, "highest_NQR_line_MHz": 0.348}, "Cu": {"Vzz_1e21_V_per_m2": 4.44, "asymmetry": 0.21, "Vzz_axis": "along b", "isotope": "63Cu", "quadrupole_coupling_size_MHz": 23.6, "highest_NQR_line_MHz": 11.9}, "Ag1": {"Vzz_1e21_V_per_m2": -12.7, "asymmetry": 0.74}, "Ag2": {"Vzz_1e21_V_per_m2": 9.01, "asymmetry": 0.88}, "Ag3": {"Vzz_1e21_V_per_m2": 9.46, "asymmetry": 0.79}}}, "ground_state": {"method": "r²SCAN", "program": "dft", "energy_above_hull_meV_per_atom": 58, "magnetic_order": "none"}, "notes_on_the_results": {"notes": ["By Löwdin's projections, Cu's d orbitals hold 9.80 electrons, and dxy + dx²−y² − (dxz + dyz)/2 − dz² is 0.00, with z along the axis of Vzz. These counts move charge from anions to cations, so they compare only between sites with like neighbours, and to about 0.03 electron. A positive imbalance makes Vzz more positive, but uneven p orbitals, which aren't counted, often outweigh it.", "At Ca1, Ca2, Ag1, Ag2 and Ag3, a coarser mesh of k-points may change the gradient by up to a quarter, or by 0.04 × 10²¹ V/m² where it is small.", "Where the asymmetry is near 1, Vzz's sign and axis say little."]}, "run_times": {"this_property": ["r²SCAN single point with electric field gradients, 2 runs (11 atoms): 15 s (360 k-points) and 32 s (756 k-points) on 16 vCPUs (AMD EPYC).", "r²SCAN single point (11 atoms, 360 k-points): 14 s on 16 vCPUs (AMD EPYC).", "Together these used 16 vCPU-minutes."]}}